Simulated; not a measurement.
{"step": "Al(CH3)2F* → Al(CH3)2* + F*", "face": "RuAl(100)", "about": "Part of a network of reactions for the thermal atomic layer deposition of RuAl on itself. The slab was cut from the crystal at rev-vdW-DF2's lattice (a = 2.993 Å), and is 8.8 Å thick, with its lowest 57% of atoms held and Al outermost. In rev-vdW-DF2 it had the lowest surface energy of 8 endings of 5 low-index faces that aren't polar, each in its smallest cell, at chemical potentials midway between those of the film's equilibria with its two neighbouring solids. In rev-vdW-DF2's tests of this slab with Cl, CO and an adatom, a finer k-mesh than the energies' moved an energy of adsorption by up to 0.02 eV (0.9%), a wider cell (where the site was the same) by 0.02 eV (0.9%), and more held layers by 0.02 eV (1.2%), where the percentages are of those energies' mean size.", "method": "Plane-wave PAW DFT in our DFT code. rev-vdW-DF2 made the structures and vibrations, from starts that learned potentials proposed, and r²SCAN+rVV10, optB88-vdW and RPBE are single points on those structures. optB88-vdW is close kin to rev-vdW-DF2, so their agreement shows little, and RPBE has no dispersion, so it binds large fragments too weakly. A star marks what is adsorbed. Each fragment is alone in its cell on a clean face, where a film that grows is crowded and rough. Energies are electronic, with no zero-point energy unless they say so. The slab is Al48Ru36, with its lowest 48 atoms held, in a cell of 1.07 nm² by 27.5 Å, with a dipole correction. Its k-mesh is 2×2 shifted for structures and 3×3 for energies, which are extrapolated from a Gaussian smearing of 0.2 eV. Each energy had a search for lower electronic states. rev-vdW-DF2's also tested for a magnet, and the other methods have spin only where it found one. Wavenumbers are with the slab held still, so by the reduced mass the stretch of a bond to one of its atoms is too low, by up to about half where that atom is much the lighter. Reactants and products are each at their lowest found, and apart, from runs that aren't among those timed here. Free molecules and solids were relaxed in rev-vdW-DF2 too, in cells and meshes of their own, and each method has one cutoff for them and the slab. Atoms count as bonded within 1.22 times the sum of their covalent radii plus 0.1 Å, and hollows of different stacking aren't told apart.", "search": "The learned potential PET-MAD began 18 scans and 40 guesses with the bonds half made, and refined the lowest, which it also tried at 24 other places. Another learned potential climbed from 32 copies of the lowest tops. DFT tried 2 of the lowest paths, and a lower one may exist. Moves between sites and conformers are taken to be faster than the step. One calculator jumped between all these structures, which is the likely cause of any warning on its trajectory's energy.", "known_errors": ["Against 15 barriers of small molecules on Ru, Rh, Ir and NiAl, derived from measurements (three are those of functionals that match molecular beams, one of them RPBE), the mean absolute error was 0.41 eV (46% of the mean size) in rev-vdW-DF2, 0.50 (55%) in r²SCAN+rVV10, 0.35 (39%) in optB88-vdW and 0.16 (18%) in RPBE. On average rev-vdW-DF2 put the 7 from the gas 0.56 eV (77%) too low, the 5 splittings on the surface 0.29 eV (31%) too low and the 3 recombinations 0.28 eV (22%) too high. In rev-vdW-DF2, 29 differences between them of over 0.2 eV (0.87 on average) were 58% off, and 86% had the right sign. So rev-vdW-DF2 missed our pass mark (0.2 eV and 25%, with differences under 50% off and 85% right in sign). RPBE met it. Trends between faces are barely tested. No measured case had a halogen, a precursor or a large ligand, or was on Mo or a silicide.", "In all 26 whole reactions that were checked against tabulated enthalpies (of metal halides, carbonyls and RuO₄), all four methods put the way from the gaseous precursor to the film too far uphill, by a mean 1.6 to 1.9 eV a molecule (47% to 57% of the mean size). Their spread doesn't show this error, and how it's shared among the steps is unknown.", "A random 162 steps were searched again on PET-MAD alone, about three times as hard and from another seed. In rev-vdW-DF2 its top was over 0.1 eV lower (about 14% of a typical barrier) in 24, and that much higher in 11. Only 10 of the lower ones were converged saddles that lead to the products, and those were at most 0.5 eV lower.", "As a test of the program alone, VASP made r²SCAN+rVV10 single points on the same structures for 1099 steps of smaller fragments without spin. Its barriers differed from our DFT code's by a mean 0.004 eV (0.6% of their mean size), and by at most 0.03."], "outcome": "The top is a saddle that was converged on DFT's forces, with a negative curvature along its mode. DFT relaxations from its two sides gave the structures before and after it. Those could stop at 0.05 eV/Å, so either may be a shelf and no true minimum.", "top_above_the_reactants_eV": {"rev-vdW-DF2": 1.01, "r²SCAN+rVV10": 1.21, "optB88-vdW": 0.98, "RPBE": 0.9, "range": "0.31 eV, 30% of their mean size (0.23 eV without RPBE)"}, "top_above_the_free_molecule_eV": {"rev-vdW-DF2": -0.9, "r²SCAN+rVV10": -0.97, "optB88-vdW": -0.95, "RPBE": -0.2, "range": "0.77 eV, 102% of their mean size (0.07 eV without RPBE)", "signs": "agree"}, "reaction_energy_eV": {"rev-vdW-DF2": 0.81, "r²SCAN+rVV10": 1.01, "optB88-vdW": 0.79, "RPBE": 0.64, "range": "0.37 eV, 46% of their mean size (0.22 eV without RPBE)", "signs": "agree"}, "rates": {"about": "By transition-state theory, at kT/h over the highest in free energy of the top and the two sides, with no tunnelling, diffusion or count of equivalent paths. Where two fragments meet, a constant is per site, and is to be multiplied by both coverages. The adsorbate's atoms vibrate harmonically on a rigid slab, with imaginary modes and those under 50 cm⁻¹ raised to that, which understates the entropy of what is loosely bound.", "°C": [200, 300, 400], "forward": {"rev-vdW-DF2_zero_point_change_to_the_top_eV": -0.04, "rev-vdW-DF2_prefactor_over_the_top_at_300_°C_per_s": "1.9e+13", "log10_rate_constant_per_s": {"rev-vdW-DF2": [2.9, 4.7, 6.0], "r²SCAN+rVV10": [0.7, 2.9, 4.5], "optB88-vdW": [3.1, 4.9, 6.2], "RPBE": [4.0, 5.6, 6.8], "range": [3.3, 2.7, 2.3], "range_without_RPBE": [2.4, 2.0, 1.7]}}, "backward": {"rev-vdW-DF2_zero_point_change_to_the_top_eV": -0.01, "rev-vdW-DF2_prefactor_over_the_top_at_300_°C_per_s": "1.7e+12", "log10_rate_constant_per_s": {"rev-vdW-DF2": [10.2, 10.5, 10.8], "r²SCAN+rVV10": [10.1, 10.5, 10.8], "optB88-vdW": [10.2, 10.6, 10.8], "RPBE": [9.5, 10.0, 10.3], "range": [0.7, 0.6, 0.5], "range_without_RPBE": [0.1, 0.1, 0.0]}}, "from_the_gas": {"about": "Of an ideal gas that is trapped at every collision, and then either leaves or takes this step, on 15 sites a nm².", "collisions_per_site_and_s_at_10_Pa": [9300.0, 8400.0, 7800.0], "log10_chance_per_collision": {"rev-vdW-DF2": [0.0, 0.0, 0.0], "r²SCAN+rVV10": [0.0, 0.0, 0.0], "optB88-vdW": [0.0, 0.0, 0.0], "RPBE": [-3.7, -3.9, -4.0], "range": [3.7, 3.9, 4.0], "range_without_RPBE": [0.0, 0.0, 0.0]}}}, "in_rev-vdW-DF2": {"apart": {"Al(CH3)2F*": "Al to 4 Al and 1 Ru; C to 1 Al; F to 1 Al", "Al(CH3)2*": "Al to 4 Al and 1 Ru; C to 1 Al", "F*": "F to 1 Al"}, "along_the_path": {"before": {"eV_against_the_top_on_the_structures_mesh": -1.02, "parting_Al1–F10_Å": 1.86, "bonded": "Al to 4 Al and 1 Ru; C to 1 Al; F to 1 Al"}, "top": {"eV_against_the_top_on_the_structures_mesh": 0.0, "parting_Al1–F10_Å": 3.34, "bonded": "Al to 4 Al and 1 Ru; C to 1 Al; F to 2 Al"}, "after": {"eV_against_the_top_on_the_structures_mesh": -0.03, "parting_Al1–F10_Å": 3.6, "bonded": "Al to 4 Al and 1 Ru; C to 1 Al; F to 2 Al"}}, "at_the_top": {"bonds_to_the_slab_Å": {"Al1–Ru(s)": [2.46], "Al1–Al(s)": [2.6, 2.81, 2.88, 3.0], "C2–Al(s)": [2.34], "F10–Al(s)": [1.83, 2.24]}, "own_bonds_Å": {"Al1–C2": 2.1, "Al1–C6": 1.97}, "bader_charge_e": -0.54, "bader_charges_e": {"Al1": 1.98, "C2": -0.86, "C6": -0.71, "F10": -0.95}, "work_function_eV": {"clean": 3.36, "with_it": 3.56}, "d_band_centre_of_the_bonded_atoms_when_clean_eV": -1.24, "largest_move_of_a_slab_atom_Å": 0.53, "wavenumbers_cm-1": "102i 63 79 85 106 155 186 189 216 223 279 397 458 526 592 618 627 675 1175 1206 1373 1386 1393 1398 2890 2920 2942 2978 2988 2998", "structure_Å": "Al1 0.00 0.00 1.72; C2 -0.33 1.90 2.54; H3 -0.47 2.96 2.25; H4 0.56 1.92 3.19; H5 -1.21 1.67 3.16; C6 0.23 -1.12 3.33; H7 1.18 -0.85 3.83; H8 0.29 -2.20 3.10; H9 -0.59 -0.97 4.05; F10 3.31 -0.44 1.63; Ru(s) 0.12 -0.17 -0.73; Al(s) -0.35 2.08 0.21; Al(s) 2.41 0.20 0.16; Al(s) -2.15 -0.64 0.04; Al(s) 0.56 -2.40 0.02; Al(s) 4.58 -1.38 0.05"}}, "notes": ["No barrier was sought between the gas and its adsorbed state."], "run_times": ["a search for a fragment's poses with the learned potential PET-MAD (94 atoms): 449 s on 16 vCPUs (AMD EPYC).", "a search for a step's saddles with the learned potential PET-MAD (94 atoms): 977 s on 16 vCPUs (Intel Xeon).", "rev-vdW-DF2 search for a saddle and its ends in our DFT code, with the learned potential PET-MAD choosing the steps (94 atoms): 657 s on 16 vCPUs (Intel Xeon).", "rev-vdW-DF2 relaxation of a slab in our DFT code (84 atoms): 28 s on 16 vCPUs (AMD EPYC).", "rev-vdW-DF2 single point on a slab in our DFT code, with a search for lower electronic states, 3 runs (84 to 94 atoms): 16 to 380 s each on 16 vCPUs (AMD EPYC, Intel Xeon).", "r²SCAN+rVV10 single point on a slab in our DFT code, with a search for lower electronic states, 2 runs (84 to 94 atoms): 105 to 239 s each on 16 vCPUs (AMD EPYC).", "optB88-vdW single point on a slab in our DFT code, with a search for lower electronic states, 2 runs (84 to 94 atoms): 30 to 114 s each on 16 vCPUs (AMD EPYC, Intel Xeon).", "RPBE single point on a slab in our DFT code, with a search for lower electronic states, 2 runs (84 to 94 atoms): 25 to 37 s each on 16 vCPUs (AMD EPYC).", "searches for saddles and their ends with a learned potential, and not DFT (94 atoms): 26 s on one shared H100.", "rev-vdW-DF2 force constants of an adsorbate by finite differences in our DFT code, 2 runs (94 atoms): 510 to 629 s each on 16 vCPUs (AMD EPYC)."]}